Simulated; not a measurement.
{"formula": "Gd3InO6", "space_group": "R-3", "property": "orbital make-up of the electronic states", "method": {"name": "r²SCAN, with Löwdin's projections of the states", "program": "our DFT code", "known_error": "In our tests on 61 crystals, our DFT code and VASP agreed within 0.05 eV on a centre and 1 point on a share nine times in ten, but another choice of orbitals often changes a share by 10 to 60% of itself, and typically moves a centre by 0.1 eV, or by 0.3 for an early metal's d and 0.7 for a metal's p."}, "notes": ["Our DFT code projects the states on free atoms' orbitals, made orthogonal by Löwdin's method, and our own script averages over energy, so counts and shares are approximate.", "A shell's centre is the mean energy of the middle 80% of its filled states, over all its element's atoms, and its marks are the means around their 10% and 90% points. Its count includes its share of the bonds, so a formally empty shell has one too.", "What a shell has below the lowest energy that is counted, as in the 2s bands of N, O and F, is left out, so its count can be short.", "r²SCAN puts Gd's filled 4f states about 3 eV too high, and its empty ones too low.", "Energies are from the valence-band top, and states are counted down to −12 eV, or −17 for In 5s. A shell may have gaps between its marks, so its centre is a mean and needn't be a level. Weight in a distant band can pull a mark far out, and the centre too.", "The shares of the highest filled and the lowest empty state are means over any states that are degenerate with them. Those within 0.3 eV can differ, since a flatter band nearby can outweigh that state.", "The d shell of Gd is wide enough to take in part of the neighbours' states, so its weight in the filled states can be too high.", "These states are calculated without spin–orbit coupling, which would split Gd 4f and In 5p.", "The remaining notes are on the crystal's structure and ground state.", "The gap in r²SCAN is typically 20 to 30% too narrow, by our tests.", "r²SCAN can choose the wrong magnetic order, or give one to a crystal that really has none."], "caution": "Some of these results are doubtful; see the notes after them.", "values": {"filled_shells": {"Gd 5d": {"electrons_per_atom": 1.2, "centre_eV": -2.05, "lower_mark_eV": -3.5, "upper_mark_eV": -0.8}, "Gd 4f": {"electrons_per_atom": 7.1, "centre_eV": -1.96, "lower_mark_eV": -2.4, "upper_mark_eV": -1.2}, "In 5s": {"electrons_per_atom": 0.6, "centre_eV": -4.99, "lower_mark_eV": -12.6, "upper_mark_eV": -3.3}, "In 5p": {"electrons_per_atom": 0.7, "centre_eV": -2.76, "lower_mark_eV": -3.3, "upper_mark_eV": -1.5}, "O 2p": {"electrons_per_atom": 4.9, "centre_eV": -1.54, "lower_mark_eV": -3.2, "upper_mark_eV": -0.4}}, "shares_within_0.3_eV_of_the_valence_band_top_percent": {"O 2p": 84, "Gd 4f": 10, "Gd 5d": 2, "the rest": 4}, "shares_within_0.3_eV_of_the_conduction_band_bottom_percent": {"In 5s": 14, "Gd 4f": 11, "O 2p": 8, "Gd 5d": 4, "In 5p": 1, "the rest": 64}, "shares_of_the_highest_filled_state_percent": {"O 2p": 86, "Gd 4f": 10, "Gd 5d": 1, "the rest": 3}, "shares_of_the_lowest_empty_state_percent": {"In 5s": 13, "Gd 4f": 7, "O 2p": 6, "Gd 5d": 2, "the rest": 72}}, "structure": {"cell": {"a": 9.666, "c": 11.167}, "sites": [["Gd", "18f", 0.0404, 0.2665, 0.2062], ["In", "3a", 0, 0, 0], ["In", "3b", 0, 0, 0.5], ["O", "18f", 0.0281, 0.1864, 0.8771], ["O", "18f", 0.0276, 0.2117, 0.4033]], "relaxed_in": "r²SCAN", "starting_structure": "a calculated one from the Materials Project"}, "ground_state": {"method": "r²SCAN", "program": "our DFT code", "energy_above_hull_meV_per_atom": 8, "magnetic_order": "antiferromagnetic"}, "notes_on_the_results": {"notes": ["The rest of the states lies in shells that aren't named, such as most elements' outer s, or in no orbital, as between the atoms. At the conduction-band bottom it is so large that the named shells are a poor description. Most metals' empty p shells aren't projected on, so their neighbours' counts and shares take in part of that weight.", "The remaining notes are on the crystal's structure and ground state.", "Learned potentials relaxed some other structures of this formula and put them higher, and DFT didn't calculate them, so one may still be lower."]}, "run_times": {"this_property": ["Our DFT code, r²SCAN single point with density of states (20 atoms, 4×4×4 k-mesh, 9×9×9 k-mesh for the density of states, spin-polarised): 1.9 min on 16 vCPUs (AMD EPYC)."]}}